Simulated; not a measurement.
{"formula": "BaWO4", "space_group": "P2_1/c", "property": "large polarons", "method": {"name": "r²SCAN, by Fröhlich's model and Feynman's solution of it, from the band masses, the Born charges and the vibrations at Γ", "program": "dft", "known_error": "In our tests on six simple semiconductors and halides, the electrons' coupling lay within 20% of the value that follows from measurements in five (listed by Devreese, arXiv:cond-mat/0004497) and was half of it in CuCl (whose measured phonon we took from memory), and holes, edges of d or f bands and compounds of Pb, Bi or Po weren't tested."}, "notes": ["Spin–orbit coupling is left out. Where an edge is made of the levels of W, other than s levels, it can change that carrier's mass severalfold, and the other values change with the mass.", "Masses are in electron masses, at the polar phonons' energy from each band edge, and α is the Fröhlich coupling. The model leaves out short-range forces, which can trap a carrier whatever its α.", "Here k is in the reciprocal vectors of the cell that is given.", "The remaining notes are on the crystal's structure and ground state.", "A real form can lie above another if it is made at high pressure or temperature. DFT can also misrank two forms, as r²SCAN puts rutile above anatase, and hcp Co above bcc.", "In a wide-gap oxide of Ti, V, Nb, Ta, Mo or W, the gap in r²SCAN is typically 0 to 15% below the measured edge of absorption, by our tests."], "caution": "Some of these results are doubtful; see the notes after them.", "structure": {"cell": {"a": 7.513, "b": 7.168, "c": 14.758, "beta": 116.23}, "sites": [["Ba", "4e", -0.0002, 0.1539, 0.1574], ["Ba", "4e", 0.4969, 0.5633, 0.8536], ["W", "4e", 0.0112, 0.1563, 0.4186], ["W", "4e", 0.4269, 0.5546, 0.5838], ["O", "4e", 0.1237, 0.0736, 0.5746], ["O", "4e", 0.1437, 0.7515, 0.7056], ["O", "4e", 0.1606, 0.1358, 0.974], ["O", "4e", 0.1779, 0.0232, 0.3875], ["O", "4e", 0.2235, 0.7264, 0.5465], ["O", "4e", 0.3797, 0.0856, 0.1718], ["O", "4e", 0.374, 0.1885, 0.83], ["O", "4e", 0.4223, 0.635, 0.4464]], "relaxed_in": "r²SCAN", "starting_structure": "a calculated one from the Materials Project"}, "values": {"electron_frohlich_coupling": 7.29, "electron_polaron_binding_meV": null, "electron_polaron_mass_m_e": null, "hole_frohlich_coupling": 6.9, "hole_polaron_binding_meV": null, "hole_polaron_mass_m_e": null, "mean_longitudinal_polar_phonon_meV": 48}, "ground_state": {"method": "r²SCAN", "program": "dft", "energy_above_hull_meV_per_atom": 35, "magnetic_order": "none"}, "notes_on_the_results": {"notes": ["ε∞ is 3.98 and ε₀ is 16.4, and 1/ε∞ − 1/ε₀, as a mean over directions, is 0.190. The longitudinal polar modes that screen most lie between 16 and 106 meV. One mean stands for them only roughly.", "Electrons, at a point near k = (0.5, 0.37, 0): the conductivity mass is 4.8, and α uses ⟨√m⟩² = 4.4. Summed over the polar modes, α is 7.29, and with a mean phonon of 48 meV the length √(ħ/2mω) is 4.3 Å. The polaron is bound by 407 meV, and its mass is 93. The polaron's binding and mass count as no value, since so strongly coupled a carrier may well trap itself and hop, which a large polaron's model doesn't describe.", "Holes, at Γ: the conductivity mass is 5.1, and α uses ⟨√m⟩² = 3.9. Summed over the polar modes, α is 6.90, and with a mean phonon of 47 meV the length √(ħ/2mω) is 4.6 Å. The polaron is bound by 377 meV, and its mass is 77. By direction and band, the masses run from about 2.1 to 8.4 or more, so one mass stands for them only roughly. The polaron's binding and mass count as no value, since so strongly coupled a carrier may well trap itself and hop, which a large polaron's model doesn't describe.", "Each band within 0.12 eV of an edge is calculated out to 0.4 Å⁻¹ from it, and interpolated smoothly between the calculated directions. The conductivity mass is from the carriers' mean squared speed in those bands, by Boltzmann's weights. Their kT is set to two fifths of the phonons' energy, so that a parabolic band's current would be carried at that energy.", "For the coupling and the range of masses, a band is taken as a parabola in each direction, which understates α and the polaron's mass where it flattens further out. Where it doesn't reach the phonons' energy, the parabola is fitted where it comes nearest to that, and is rough. In the coupling, a split-off band counts by its Boltzmann factor at 300 K, or is left out if it's over 0.04 eV away and flat in some direction. A polaron's mass is the conductivity mass times the factor that Feynman's whole solution gives for the ellipsoid that best fits its band.", "The remaining notes are on the crystal's structure and ground state.", "The crystal lies 35 meV per atom above another structure of this formula, one from the Materials Project in space group I4_1/a."]}, "run_times": {"this_property": ["r²SCAN DFPT Γ-point phonons, permittivity and Born charges with their ground state (48 atoms, 18 k-points, further k-points of its own for the field's response): 4.6 min on 16 vCPUs (AMD EPYC).", "r²SCAN single point with band energies, 3 runs (48 atoms, 18 k-points): from 15 s (bands at 1 k-point) to 88 s (bands at 197 k-points) on 16 vCPUs (AMD EPYC), summing to 2.7 min.", "Together these used 1.9 vCPU-hours."]}}